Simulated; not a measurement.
{"formula": "Be2PtBr8", "space_group": "C2/m", "property": "electric field gradients and quadrupole couplings", "method": {"name": "r²SCAN+rVV10", "program": "dft", "known_error": "In our tests on 74 crystals, 83 quadrupole couplings of various elements lay typically 10% from the measured ones, and within 25% four times in five, though small ones can be far off."}, "notes": ["The gradients are for atoms at rest. Vzz is the tensor's principal value of largest size. A coupling is the size of eQVzz/h, for the isotope's tabulated quadrupole moment Q (Stone, IAEA, INDC(NDS)-0833, 2021). A site's number counts its element's sites in the structure's order.", "Spin–orbit coupling is left out, which can move the gradients at and beside Pt. In our tests it moved some heavy elements' by next to nothing, and Bi's in Bi₂Se₃ by over half.", "The remaining notes are on the crystal's structure and ground state.", "In our tests on compounds of Rh, Ir, Pd, Pt or Au with oxygen or a halogen, the gap in r²SCAN+rVV10 was typically 30 to 50% narrower than HSE06's, which may itself be too wide."], "caution": "Some of these results are doubtful; see the notes after them.", "values": {"sites": {"Be": {"Vzz_1e21_V_per_m2": -0.32, "asymmetry": 0.21, "isotope": "9Be", "quadrupole_coupling_size_MHz": 0.408, "highest_NQR_line_MHz": 0.206}, "Pt": {"Vzz_1e21_V_per_m2": null}, "Br1": {"Vzz_1e21_V_per_m2": 52.1, "asymmetry": 0.6, "Vzz_axis": "at 52° to its shortest bond (to Be)", "isotope": "79Br", "quadrupole_coupling_size_MHz": 389, "highest_NQR_line_MHz": 206}, "Br2": {"Vzz_1e21_V_per_m2": 19.8, "asymmetry": 0.49, "Vzz_axis": "towards a neighbouring Be", "isotope": "79Br", "quadrupole_coupling_size_MHz": 148, "highest_NQR_line_MHz": 76.7}, "Br3": {"Vzz_1e21_V_per_m2": 47.4, "asymmetry": 0.83, "Vzz_axis": "towards a neighbouring Pt", "isotope": "79Br", "quadrupole_coupling_size_MHz": 354, "highest_NQR_line_MHz": 196}}}, "structure": {"cell": {"a": 12.859, "b": 7.597, "c": 6.003, "beta": 89.34}, "sites": [["Be", "4i", 0.1678, 0, 0.4056], ["Pt", "2a", 0, 0, 0], ["Br", "4i", 0.1654, 0, 0.7748], ["Br", "4i", 0.328, 0, 0.3462], ["Br", "8j", 0.0815, 0.222, 0.2481]], "relaxed_in": "r²SCAN+rVV10", "starting_structure": "a calculated one from the Alexandria database"}, "ground_state": {"method": "r²SCAN+rVV10", "program": "dft", "energy_above_hull_meV_per_atom": 24, "magnetic_order": "none"}, "notes_on_the_results": {"notes": ["In 10²¹ V/m², Vzz comes out as −1.81 (asymmetry 0.64) at Pt. That isn't given as a value, since it's what is left of large parts that cancel, on which our codes have disagreed.", "By Löwdin's projections, Br1's p orbital along the axis of Vzz holds 1.44 electrons, and the two across it 1.85 each on average; Br2's p orbital along the axis of Vzz holds 1.65 electrons, and the two across it 1.85 each on average; Br3's p orbital along the axis of Vzz holds 1.48 electrons, and the two across it 1.83 each on average. These counts move charge from anions to cations, so they compare only between sites with like neighbours, and to about 0.03 electron. In our tests such counts followed large changes of a gradient, but not always those of about 10%.", "Where the asymmetry is near 1, Vzz's sign and axis say little."]}, "run_times": {"this_property": ["r²SCAN+rVV10 single point with electric field gradients (11 atoms, 120 k-points): 11 s on 16 vCPUs (Intel Xeon).", "r²SCAN+rVV10 single point (11 atoms, 120 k-points): 11 s on 16 vCPUs (Intel Xeon).", "Together these used 5.9 vCPU-minutes."]}}